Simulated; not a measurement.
{"formula": "Pd5Cu2Au", "space_group": "Immm", "property": "Mössbauer parameters", "of": {"nucleus": "197Au"}, "method": {"name": "r²SCAN", "program": "dft", "known_error": "Those of linear gold(I) were 11 to 38% too small, and those of square-planar gold(III) up to 1.9 mm/s off, most of all where the measured one is near zero."}, "notes": ["Spin–orbit coupling is left out, which can move the gradients at and beside Au. In our tests it moved some heavy elements' by next to nothing, and Bi's in Bi₂Se₃ by over half."], "structure": {"cell": {"a": 2.709, "b": 8.454, "c": 10.183}, "sites": [["Pd", "2a", 0, 0, 0], ["Pd", "8l", 0, 0.2662, 0.367], ["Cu", "4i", 0, 0, 0.2533], ["Au", "2d", 0.5, 0, 0.5]], "relaxed_in": "r²SCAN", "starting_structure": "a calculated one from the Alexandria database"}, "values": {"sites": {"Au": {"isomer_shift_mm_per_s": null, "quadrupole_splitting_mm_per_s": -0.92, "Vzz_1e21_V_per_m2": -7.98, "asymmetry": 0.73, "Vzz_axis": "along a (towards a neighbouring Au)"}}}, "ground_state": {"method": "r²SCAN", "program": "dft", "energy_above_hull_meV_per_atom": 62, "magnetic_order": "none"}, "notes_on_the_results": {"notes": ["The parameters are for atoms at rest. Velocities are for the γ ray of 77.3 keV. The splitting has the sign of eQVzz, for the ground level's tabulated quadrupole moment Q of +547 mb (Stone, IAEA, INDC(NDS)-0833, 2021).", "At Au the isomer shift comes out as +0.02 mm/s.", "By Löwdin's projections in the DFT code, Au's d orbitals hold 9.76 electrons, and dxy + dx²−y² − (dxz + dyz)/2 − dz² is +0.03, with z along the axis of Vzz. These counts move charge from anions to cations, so they compare only between sites with like neighbours, and to about 0.03 electron. A positive imbalance makes Vzz more positive, but uneven p orbitals, which aren't counted, often outweigh it.", "The isomer shift is against a source in Pt, from the density at the nucleus by a straight line that is fitted to the measured shifts of 12 sites. It misses those by nearly a fifth of their range, so the shift isn't given as a value."]}, "run_times": {"this_property": ["r²SCAN single point with electric field gradients (8 atoms, 3,456 k-points): 84 s on 4 vCPUs (Intel Xeon).", "r²SCAN single point with electric field gradients on a coarser k-mesh as a check (8 atoms, 1,536 k-points): 56 s on 4 vCPUs (Intel Xeon).", "r²SCAN single point (8 atoms, 864 k-points): 37 s on 4 vCPUs (Intel Xeon).", "Together these used 12 vCPU-minutes."]}}